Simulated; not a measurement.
{"formula": "Cs2CaVBr6", "space_group": "R-3m", "property": "relaxed structure and formation energy", "method": {"name": "r²SCAN+U+rVV10 (U = 1 eV on V)", "program": "dft", "known_error": "On oxides and halides with a U in our tests, it missed measured formation enthalpies by 0.03 eV per atom and volumes by 2% on average. Its competing phases and elements may have used any of our builds. Put on one zero, their energies agreed within 0.13 meV per atom in nine of ten, but about one magnetic run in fifty ended in another state."}, "notes": ["A learned potential took the relaxation's first steps, and DFT finished it. No distortion of lower symmetry was looked for, except any that an order of spins or orbitals brings, so the crystal may be unstable against one.", "The hull is built from a list of measured and predicted phases of these elements, in the same method. Most of those were relaxed by a learned potential and then loosely by DFT, which in a few left the potential's cell as it was.", "The energies of the metals with a U, and of O₂, F₂ and Cl₂, each have a shift that is fitted to measured formation enthalpies.", "A label such as Cs1 counts that element's sites, in the structure's order.", "The formation energy is relative to bcc Cs, fcc Ca, V's fitted energy and solid Br₂.", "Our list of phases has no other structure of this formula, so none was compared.", "Its gap is called direct or indirect in the zone of the magnetic cell, which is twice as large as the crystal's primitive cell and folds its bands.", "In our tests on five chlorides and bromides, the gap in r²SCAN with a U was up to 1.5 eV too narrow.", "r²SCAN+U+rVV10 can choose the wrong magnetic order, or give one to a crystal that really has none."], "values": {"formation_energy_eV_per_atom": -1.915, "energy_above_hull_meV_per_atom": 21, "band_gap_eV": 3.1, "gap_is_direct": true, "least_direct_gap_eV": 3.1, "density_g_per_cm3": 4.16, "volume_Å3_per_atom": 33.39, "magnetic_order": "antiferromagnetic", "kind_of_order_is_decided_in_this_method": true, "net_moment_μB_per_formula_unit": 0.0, "dimensions_of_bonding": 3, "is_polar": false, "nearest_neighbours_Å": {"V–Br": 2.63, "Ca–Br": 2.81, "Cs–Br": 3.85}, "neighbours": {"Cs1": "12 Br (3 at 3.85, 6 at 3.86 and 3 at 3.98 Å) [CsBr₁₂ anticuboctahedron]", "Cs2": "12 Br (6 at 3.86, 3 at 3.93 and 3 at 4.00 Å) [CsBr₁₂ cuboctahedron]", "Ca": "6 Br (3 at 2.81 and 3 at 2.85 Å) [CaBr₆ octahedron, angles 83 to 93°]", "V1": "6 Br at 2.63 Å [VBr₆ octahedron]", "V2": "6 Br at 2.67 Å [VBr₆ octahedron]", "Br1 and Br2": "1 V at 2.63 to 2.67 Å, 1 Ca at 2.81 to 2.85 Å and 4 Cs at 3.85 to 4.00 Å"}, "shortest_distances_of_other_pairs_Å": {"Ca–V": 3.36}, "lowest_mixture_of_other_formulas": [{"formula": "CsVBr3", "space_group": "P6_3/mmc", "share_of_atoms": 0.5, "formation_energy_eV_per_atom": -1.617, "structure_is_from": "the Materials Project"}, {"formula": "CsCaBr3", "space_group": "I4/mcm", "share_of_atoms": 0.5, "formation_energy_eV_per_atom": -2.256, "structure_is_by_analogy": true}], "energy_above_that_mixture_meV_per_atom": 21}, "structure": {"cell": {"a": 7.715, "c": 38.857}, "sites": [["Cs", "6c", 0, 0, 0.126], ["Cs", "6c", 0, 0, 0.2911], ["Ca", "6c", 0, 0, 0.4136], ["V", "3a", 0, 0, 0], ["V", "3b", 0, 0, 0.5], ["Br", "18h", 0.1599, 0.8401, 0.0394], ["Br", "18h", 0.1638, 0.8362, 0.4606]], "relaxed_in": "r²SCAN+U+rVV10 (U = 1 eV on V)", "before_relaxation": {"source": "a calculated one from the Alexandria database", "space_group": "R-3m", "cell": {"a": 7.891, "c": 39.506}, "sites": [["Cs", "6c", 0, 0, 0.1259], ["Cs", "6c", 0, 0, 0.2926], ["Ca", "6c", 0, 0, 0.4129], ["V", "3a", 0, 0, 0], ["V", "3b", 0, 0, 0.5], ["Br", "18h", 0.1584, 0.8416, 0.0391], ["Br", "18h", 0.1585, 0.8415, 0.4609]]}}, "notes_on_the_results": {"notes": ["Through its 6 Br, Ca shares a face with 1 V, and corners with 3 V. Through its 6 Br, V1 shares corners with 6 Ca. Through its 6 Br, V2 shares faces with 2 Ca. That count leaves out Cs.", "The spins lie 7.7 Å or more apart and hardly couple, so they would be paramagnetic at all but the lowest temperatures.", "Occupations of the d shells' natural orbitals, out of 1 for each spin, with U = 1 eV on V: V1, majority 0.99 × 3, 0.16 × 2 and minority 0.12 × 2, 0.03 × 3; V2, majority 0.99 × 2, 0.98, 0.17 × 2 and minority 0.13 × 2, 0.03 × 3."]}, "run_times": {"relaxation_and_ground_state": ["The learned potential PET-OMat, first guess at the structure, which DFT may not use (20 atoms): 9 s on 4 vCPUs (AMD EPYC).", "r²SCAN+U+rVV10 single point, 3 runs (20 atoms, 16 k-points, spin-polarised): from 22 s (light settings) to 29 s on 4 vCPUs (Intel Xeon), summing to 73 s.", "r²SCAN+U+rVV10 single point, 8 runs (spin-polarised): from 9 s (20 atoms, 32 k-points, light settings) to 25 s (40 atoms, 32 k-points) on 16 vCPUs, summing to 2.2 min.", "r²SCAN+U+rVV10 relaxation (20 atoms, 16 k-points, spin-polarised, 5 steps): 12 s on 16 vCPUs (Intel Xeon).", "r²SCAN+U+rVV10 single point (20 atoms, 16 k-points, light settings): 69 s on 4 vCPUs (Intel Xeon).", "r²SCAN+U+rVV10 single point (20 atoms, 16 k-points, light settings): 53 s on 16 vCPUs (Intel Xeon).", "r²SCAN+U+rVV10 single point with band energies, 2 runs (40 atoms, 32 k-points, bands at 34 k-points, spin-polarised): 2.0 to 3.8 min each on 16 vCPUs (Intel Xeon).", "Together these used 2.6 vCPU-hours."]}}